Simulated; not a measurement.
{"formula": "Ca4Mg3Al", "space_group": "P4/mmm", "property": "relaxed structure and formation energy", "method": {"name": "r²SCAN", "program": "dft", "known_error": "On alloys and other crystals with few anions or none in our tests, it missed measured formation enthalpies by 0.05 eV per atom and volumes by 1.5% on average. Its competing phases and elements may have used any of our builds. Put on one zero, their energies agreed within 0.13 meV per atom in nine of ten, but about one magnetic run in fifty ended in another state."}, "notes": ["A learned potential took the relaxation's first steps, and DFT finished it. No distortion of lower symmetry was looked for, except any that an order of spins or orbitals brings, so the crystal may be unstable against one.", "The hull is built from a list of measured and predicted phases of these elements, in the same method. Most of those were relaxed by a learned potential and then loosely by DFT, which in a few left the potential's cell as it was.", "The states at the Fermi level are averaged over about 0.1 eV.", "A label such as Ca1 counts that element's sites, in the structure's order.", "The formation energy is relative to fcc Ca, hcp Mg and fcc Al.", "Our list of phases has no other structure of this formula, so none was compared."], "values": {"formation_energy_eV_per_atom": -0.114, "energy_above_hull_meV_per_atom": 43, "cohesive_energy_eV_per_atom": 2.25, "band_gap_eV": 0.0, "states_at_fermi_level_per_eV_per_atom": 0.65, "unenhanced_sommerfeld_coefficient_mJ_per_K2_per_mol_of_atoms": 1.54, "density_g_per_cm3": 1.82, "volume_Å3_per_atom": 29.74, "magnetic_order": "none", "dimensions_of_bonding": 3, "is_polar": false, "nearest_neighbours_Å": {"Ca–Al": 3.26, "Ca–Mg": 3.42}, "neighbours": {"Ca1": "8 Mg at 3.42 Å and 4 Ca at 3.88 Å", "Ca2": "4 Al at 3.26 Å, 4 Mg at 3.42 Å and 5 Ca (1 at 3.54 and 4 at 3.88 Å)", "Mg1": "8 Ca at 3.42 Å", "Mg2": "8 Ca at 3.42 Å", "Al": "8 Ca at 3.26 Å [cube]"}, "shortest_distances_of_other_pairs_Å": {"Mg–Al": 3.81, "Mg–Mg": 3.88, "Al–Al": 3.88}, "lowest_mixture_of_other_formulas": [{"formula": "CaMg2", "space_group": "P6_3/mmc", "share_of_atoms": 0.562, "formation_energy_eV_per_atom": -0.131, "structure_is_from": "the Materials Project"}, {"formula": "Ca8Al3", "space_group": "P-1", "share_of_atoms": 0.417, "formation_energy_eV_per_atom": -0.185, "structure_is_from": "the Materials Project"}, {"formula": "Ca4Al5", "space_group": "P6_3/mmc", "share_of_atoms": 0.02, "formation_energy_eV_per_atom": -0.315, "structure_is_by_analogy": true}], "energy_above_that_mixture_meV_per_atom": 43}, "structure": {"cell": {"a": 3.879, "c": 15.807}, "sites": [["Ca", "2g", 0, 0, 0.129], ["Ca", "2g", 0, 0, 0.3882], ["Mg", "1c", 0.5, 0.5, 0], ["Mg", "2h", 0.5, 0.5, 0.2587], ["Al", "1d", 0.5, 0.5, 0.5]], "relaxed_in": "r²SCAN", "before_relaxation": {"source": "a calculated one from the Alexandria database", "space_group": "P4/mmm", "cell": {"a": 3.815, "c": 16.288}, "sites": [["Ca", "2g", 0, 0, 0.1307], ["Ca", "2g", 0, 0, 0.3899], ["Mg", "1c", 0.5, 0.5, 0], ["Mg", "2h", 0.5, 0.5, 0.2611], ["Al", "1d", 0.5, 0.5, 0.5]]}}, "notes_on_the_results": {"notes": ["The relaxed crystal is itself among the listed phases, one from Alexandria.", "No lower state came from starting with parallel or opposed spins."]}, "run_times": {"relaxation_and_ground_state": ["The learned potential PET-MAD, first guess at the structure, which DFT may not use (8 atoms): 14 s on 4 vCPUs (AMD EPYC).", "r²SCAN single point, 9 runs (8 atoms): from 7 s (200 k-points, light settings) to 19 s (243 k-points, spin-polarised, light settings) on 4 vCPUs (AMD EPYC), summing to 1.9 min.", "r²SCAN single point, 4 runs (16 atoms, spin-polarised, light settings): from 7 s (100 k-points) to 11 s (98 k-points) on 16 vCPUs, summing to 35 s.", "r²SCAN relaxation (8 atoms, 196 k-points, 5 steps): 28 s on 4 vCPUs (AMD EPYC).", "r²SCAN single point with band energies (8 atoms, 196 k-points, bands at 111 k-points): 7 s on 16 vCPUs (AMD EPYC).", "Together these used 22 vCPU-minutes."]}}